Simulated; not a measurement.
{"material": "YIr on CdSe(10-10)", "family": "metallic compounds on III–V and II–VI semiconductors", "design": {"semiconductor": "CdSe", "face": "(10-10)", "contact": "YIr"}, "name": "YIr on CdSe(10-10)", "semiconductor": "CdSe", "semiconductor_face": "(10-10)", "contact": "YIr", "contact_structure": "relaxed from COD 1523282", "contact_space_group": "Pm-3m", "spin": "none, so any magnetic order is left out", "terminating_element": null, "segregated_element": null, "method": "Periodic cells of alternating semiconductor and contact, each with two interfaces and its own orientation of the contact, which takes the strain. The learned potential PET-MAD chose each cell's endings and arrangement. Our DFT code then relaxed all but the semiconductor's middle in r²SCAN (PAW, 480 eV). A barrier joins r²SCAN's Fermi level to the bulk's HSE06 band edges through the electrostatic potential in that middle, with spin–orbit coupling in the valence edge. It and the interface energy are means of the cell's two interfaces. The interface energy is against the bulk semiconductor and the strained contact, whose strain energy is the learned potential's, at the chemical potentials given, and against the pure element for any added atoms. A relaxation has settled once its forces are under 0.12 eV/Å and the next step promises under 0.03 eV, or once they are under 0.35 eV/Å and two steps have gained under 0.03 eV.", "check_against_measurements": {"summary": "This method failed its comparison with measurements on such contacts. Against 47 published barriers of cleanly laid contacts on III–V crystals, nearly all pure metals and two on an antimony-covered face, it was 0.30 eV off (root mean square), and 0.19 eV too low on average. The difference between two contacts on one crystal was 0.22 eV off, which is worse than the 0.17 eV of predicting none, though the difference between two semiconductors under one metal did beat that. These compounds, the ordered alloys and interface energies are unchecked. So these values are this method's, and aren't known to be a real contact's.", "properties": {}}, "notes": ["every interface is clean and at 0 K; the search lets the outer 3 to 4 Å of each crystal mix, which for a reactive metal can take up most or all of the contact, as that may be only 11 Å thick", "the search is short and can miss the lowest arrangement, and the barriers have no image lowering or band bending", "the k-mesh is shifted to leave out the zone's centre, so states at a band's very edge aren't sampled; a negative barrier means that the Fermi level lies in the band, and its size is rough", "VASP supplied the band edges' small steps from the k-mesh to the true extrema, and the spin–orbit shift", "the comparison with measurements above has no II–VI crystal; in a separate one, electron barriers on ZnS, ZnTe and CdTe were nearly 0.4 eV too low"], "caution": "Some of these results are doubtful; see the notes after them.", "electron_barrier_eV": -0.33, "hole_barrier_eV": 1.74, "hse06_band_gap_eV": 1.41, "interface_energy_J_per_m2": -0.72, "values_are": "means over the cells", "cells_without_a_result": 0, "barrier_standard_error_eV": 0.25, "barrier_standard_error_is": "from these cells' scatter", "chemical_potentials_against_the_elements_eV": {"Cd": -0.76, "Se": -0.76, "Y": -0.88, "Ir": -0.88}, "cells": [{"contact_face": "(100)", "contact_strains_percent": [3.8, -4.6], "area_angstrom2": 92.4, "formula": "Cd38Ir32Se43Y41", "electron_barrier_eV": -0.08, "hole_barrier_eV": 1.5, "interface_energy_J_per_m2": -0.74, "rough_electron_barriers_at_the_semiconductors_upper_and_lower_faces_from_the_field_in_its_middle_eV": [-0.32, 0.16], "depth_of_the_deepest_atom_whose_bonding_differs_from_the_bulks_angstrom": 3.6, "k_mesh": [4, 2, 1], "largest_force_eV_per_angstrom": 0.059, "relaxation_settled": true, "thickest_mixed_layer_angstrom": 4.0, "contact_atoms": 73, "contact_atoms_over_3.6_angstrom_from_the_semiconductors": 45, "structure_from_the_learned_potential": {"lattice_angstrom": [[0.0, 7.089, 0.0], [-13.038, 0.0, 0.0], [-3.429, 0.232, 42.287]], "species": ["Ir", "Ir", "Ir", "Ir", "Ir", "Ir", "Ir", "Ir", "Cd", "Y", "Y", "Y", "Y", "Y", "Y", "Y", "Se", "Se", "Se", "Se", "Se", "Se", "Se", "Cd", "Y", "Cd", "Cd", "Se", "Se", "Cd", "Se", "Cd", "Cd", "Cd", "Se", "Cd", "Se", "Cd", "Se", "Cd", "Se", "Cd", "Se", "Cd", "Se", "Cd", "Se", "Cd", "Se", "Cd", "Se", "Cd", "Se", "Cd", "Se", "Cd", "Se", "Cd", "Se", "Cd", "Se", "Cd", "Se", "Cd", "Se", "Cd", "Se", "Cd", "Se", "Cd", "Se", "Cd", "Se", "Cd", "Se", "Cd", "Se", "Cd", "Se", "Cd", "Se", "Cd", "Se", "Se", "Se", "Cd", "Cd", "Cd", "Cd", "Cd", "Cd", "Y", "Se", "Se", "Se", "Se", "Se", "Se", "Y", "Y", "Y", "Y", "Y", "Y", "Y", "Y", "Ir", "Ir", "Ir", "Ir", "Ir", "Ir", "Ir", "Ir", "Y", "Y", "Y", "Y", "Y", "Y", "Y", "Y", "Ir", "Ir", "Ir", "Ir", "Ir", "Ir", "Ir", "Ir", "Y", "Y", "Y", "Y", "Y", "Y", "Y", "Y", "Ir", "Ir", "Ir", "Ir", "Ir", "Ir", "Ir", "Ir", "Y", "Y", "Y", "Y", "Y", "Y", "Y", "Y"], "cartesian_positions_angstrom": [[-8.475, 2.676, -15.881], [-1.924, 6.304, -15.82], [-5.2, 6.327, -15.855], [-5.266, 2.648, -15.846], [-1.949, 2.554, -15.756], [-11.745, 6.228, -15.707], [-11.704, 2.63, -15.667], [-8.442, 6.291, -15.661], [-3.544, 4.416, -14.377], [-9.986, 4.424, -14.178], [-6.86, 1.068, -14.161], [-0.495, 4.363, -14.005], [-0.393, 0.876, -14.0], [-6.55, 4.625, -14.023], [-3.717, 0.865, -13.998], [-10.057, 0.977, -13.912], [-11.663, 6.09, -12.78], [-8.282, 2.977, -12.425], [-2.227, 6.166, -12.354], [-5.954, 6.621, -11.995], [-4.412, 2.938, -11.979], [-0.32, 2.66, -11.739], [-9.889, 0.649, -10.566], [-2.448, 1.572, -10.425], [-4.106, 5.199, -10.426], [-11.228, 2.82, -10.243], [-7.283, 1.596, -10.226], [-6.368, 4.53, -8.476], [-2.266, 4.439, -8.347], [-2.226, 0.074, -8.198], [-10.872, 4.347, -8.171], [-10.812, 7.035, -8.198], [-6.485, 0.12, -8.064], [-8.559, 3.602, -6.948], [-8.718, 0.926, -6.825], [-4.39, 3.629, -6.904], [-4.334, 0.969, -6.791], [-13.102, 3.521, -6.894], [-13.016, 0.841, -6.961], [-4.346, 7.088, -4.391], [-4.346, 4.424, -4.391], [-13.038, 7.088, -4.391], [-13.038, 4.424, -4.391], [-8.692, 7.088, -4.391], [-8.692, 4.424, -4.391], [-6.519, 3.544, -3.136], [-6.519, 0.879, -3.136], [-2.173, 3.544, -3.136], [-2.173, 0.879, -3.136], [-10.865, 3.544, -3.136], [-10.865, 0.879, -3.136], [-2.173, 7.088, -0.627], [-2.173, 4.424, -0.627], [-10.865, 7.088, -0.627], [-10.865, 4.424, -0.627], [-6.519, 7.088, -0.627], [-6.519, 4.424, -0.627], [-4.346, 3.544, 0.627], [-4.346, 0.879, 0.627], [-13.038, 3.544, 0.627], [-13.038, 0.879, 0.627], [-8.692, 3.544, 0.627], [-8.692, 0.879, 0.627], [-13.038, 7.088, 3.136], [-13.038, 4.424, 3.136], [-8.692, 7.088, 3.136], [-8.692, 4.424, 3.136], [-4.346, 7.088, 3.136], [-4.346, 4.424, 3.136], [-2.173, 3.544, 4.391], [-2.173, 0.879, 4.391], [-10.865, 3.544, 4.391], [-10.865, 0.879, 4.391], [-6.519, 3.544, 4.391], [-6.519, 0.879, 4.391], [-10.968, 7.143, 6.905], [-10.914, 4.456, 6.892], [-6.405, 7.141, 6.903], [-6.448, 4.455, 6.892], [-2.164, 7.122, 6.924], [-2.162, 4.428, 6.843], [-8.679, 3.707, 8.108], [-8.685, 0.951, 8.13], [-13.05, 0.899, 8.35], [-4.323, 0.897, 8.344], [-13.034, 3.631, 8.328], [-4.325, 3.629, 8.33], [-12.983, 5.894, 10.106], [-4.376, 5.898, 10.101], [-2.163, 4.096, 10.289], [-8.688, 4.693, 10.628], [-8.665, 1.582, 10.827], [-6.613, 2.902, 12.074], [-10.716, 2.904, 12.078], [-12.334, 6.441, 12.634], [-4.992, 6.439, 12.636], [-8.664, 6.496, 12.593], [-2.145, 2.955, 12.738], [-6.988, 4.698, 14.358], [-10.33, 4.699, 14.365], [-6.983, 1.146, 14.396], [-10.331, 1.152, 14.4], [-0.515, 1.168, 14.493], [-3.762, 1.166, 14.494], [-0.525, 4.688, 14.521], [-3.756, 4.69, 14.527], [-8.657, 2.926, 16.019], [-2.135, 6.476, 16.084], [-5.383, 2.923, 16.099], [-11.933, 2.924, 16.103], [-8.653, 6.46, 16.116], [-11.892, 6.472, 16.182], [-5.42, 6.47, 16.182], [-2.139, 2.903, 16.26], [-3.769, 1.146, 17.932], [-0.494, 1.147, 17.932], [-10.269, 1.149, 17.871], [-7.029, 1.146, 17.873], [-3.767, 4.694, 17.938], [-0.496, 4.696, 17.931], [-10.27, 4.696, 17.864], [-7.029, 4.695, 17.864], [-5.396, 2.917, 19.606], [-2.13, 2.916, 19.659], [-11.9, 2.92, 19.59], [-8.647, 2.921, 19.582], [-5.398, 6.464, 19.62], [-2.133, 6.465, 19.608], [-11.897, 6.467, 19.63], [-8.644, 6.466, 19.608], [-3.757, 1.14, 21.355], [-0.498, 1.146, 21.357], [-10.272, 1.153, 21.31], [-7.013, 1.146, 21.326], [-3.757, 4.689, 21.358], [-0.498, 4.692, 21.34], [-10.272, 4.695, 21.317], [-7.011, 4.692, 21.323], [-5.374, 2.927, 23.059], [-2.118, 2.925, 23.079], [-11.915, 2.94, 23.005], [-8.637, 2.945, 23.022], [-5.383, 6.438, 23.032], [-2.124, 6.44, 23.05], [-11.915, 6.454, 23.055], [-8.633, 6.45, 23.027], [-3.728, 1.116, 24.78], [-0.505, 1.134, 24.816], [-10.289, 1.168, 24.694], [-7.005, 1.146, 24.746], [-3.746, 4.677, 24.826], [-0.5, 4.692, 24.766], [-10.27, 4.718, 24.77], [-6.996, 4.692, 24.796]]}, "structure_relaxed_in_r2scan": {"lattice_angstrom": [[0.0, 7.089, 0.0], [-13.038, 0.0, 0.0], [-3.435, 0.236, 42.35]], "species": ["Ir", "Ir", "Ir", "Ir", "Ir", "Ir", "Ir", "Ir", "Cd", "Y", "Y", "Y", "Y", "Y", "Y", "Y", "Se", "Se", "Se", "Se", "Se", "Se", "Se", "Cd", "Y", "Cd", "Cd", "Se", "Se", "Cd", "Se", "Cd", "Cd", "Cd", "Se", "Cd", "Se", "Cd", "Se", "Cd", "Se", "Cd", "Se", "Cd", "Se", "Cd", "Se", "Cd", "Se", "Cd", "Se", "Cd", "Se", "Cd", "Se", "Cd", "Se", "Cd", "Se", "Cd", "Se", "Cd", "Se", "Cd", "Se", "Cd", "Se", "Cd", "Se", "Cd", "Se", "Cd", "Se", "Cd", "Se", "Cd", "Se", "Cd", "Se", "Cd", "Se", "Cd", "Se", "Se", "Se", "Cd", "Cd", "Cd", "Cd", "Cd", "Cd", "Y", "Se", "Se", "Se", "Se", "Se", "Se", "Y", "Y", "Y", "Y", "Y", "Y", "Y", "Y", "Ir", "Ir", "Ir", "Ir", "Ir", "Ir", "Ir", "Ir", "Y", "Y", "Y", "Y", "Y", "Y", "Y", "Y", "Ir", "Ir", "Ir", "Ir", "Ir", "Ir", "Ir", "Ir", "Y", "Y", "Y", "Y", "Y", "Y", "Y", "Y", "Ir", "Ir", "Ir", "Ir", "Ir", "Ir", "Ir", "Ir", "Y", "Y", "Y", "Y", "Y", "Y", "Y", "Y"], "cartesian_positions_angstrom": [[-8.462, 2.665, -15.89], [-1.947, 6.327, -15.806], [-5.209, 6.334, -15.852], [-5.274, 2.63, -15.848], [-1.94, 2.546, -15.763], [-11.738, 6.223, -15.717], [-11.699, 2.624, -15.674], [-8.436, 6.294, -15.708], [-3.532, 4.403, -14.412], [-9.961, 4.426, -14.209], [-6.878, 1.089, -14.169], [-0.488, 4.349, -13.997], [-0.403, 0.876, -14.001], [-6.53, 4.621, -14.0], [-3.714, 0.867, -14.006], [-10.063, 0.992, -13.883], [-11.648, 6.085, -12.789], [-8.316, 3.029, -12.374], [-2.207, 6.167, -12.344], [-5.93, 6.648, -12.032], [-4.434, 3.005, -11.998], [-0.318, 2.655, -11.724], [-9.879, 0.633, -10.558], [-2.515, 1.584, -10.444], [-4.135, 5.256, -10.4], [-11.184, 2.82, -10.255], [-7.234, 1.649, -10.214], [-6.384, 4.546, -8.462], [-2.25, 4.418, -8.367], [-2.208, 0.076, -8.223], [-10.87, 4.346, -8.162], [-10.793, 7.035, -8.2], [-6.452, 0.165, -8.097], [-8.557, 3.587, -6.96], [-8.711, 0.924, -6.804], [-4.393, 3.629, -6.928], [-4.3, 0.976, -6.768], [-13.102, 3.521, -6.91], [-13.005, 0.839, -6.956], [-4.346, 7.088, -4.391], [-4.346, 4.424, -4.391], [-13.038, 7.088, -4.391], [-13.038, 4.424, -4.391], [-8.692, 7.088, -4.391], [-8.692, 4.424, -4.391], [-6.519, 3.544, -3.136], [-6.519, 0.879, -3.136], [-2.173, 3.544, -3.136], [-2.173, 0.879, -3.136], [-10.865, 3.544, -3.136], [-10.865, 0.879, -3.136], [-2.173, 7.088, -0.627], [-2.173, 4.424, -0.627], [-10.865, 7.088, -0.627], [-10.865, 4.424, -0.627], [-6.519, 7.088, -0.627], [-6.519, 4.424, -0.627], [-4.346, 3.544, 0.627], [-4.346, 0.879, 0.627], [-13.038, 3.544, 0.627], [-13.038, 0.879, 0.627], [-8.692, 3.544, 0.627], [-8.692, 0.879, 0.627], [-13.038, 7.088, 3.136], [-13.038, 4.424, 3.136], [-8.692, 7.088, 3.136], [-8.692, 4.424, 3.136], [-4.346, 7.088, 3.136], [-4.346, 4.424, 3.136], [-2.173, 3.544, 4.391], [-2.173, 0.879, 4.391], [-10.865, 3.544, 4.391], [-10.865, 0.879, 4.391], [-6.519, 3.544, 4.391], [-6.519, 0.879, 4.391], [-10.964, 7.157, 6.91], [-10.925, 4.47, 6.886], [-6.41, 7.154, 6.908], [-6.445, 4.468, 6.888], [-2.166, 7.138, 6.922], [-2.166, 4.447, 6.81], [-8.686, 3.692, 8.099], [-8.686, 0.927, 8.112], [-13.061, 0.913, 8.344], [-4.313, 0.912, 8.342], [-13.057, 3.657, 8.287], [-4.312, 3.655, 8.288], [-13.025, 5.914, 10.102], [-4.336, 5.915, 10.099], [-2.163, 4.049, 10.275], [-8.686, 4.699, 10.612], [-8.673, 1.623, 10.821], [-6.611, 2.895, 12.063], [-10.73, 2.893, 12.079], [-12.333, 6.431, 12.594], [-4.987, 6.432, 12.605], [-8.659, 6.518, 12.537], [-2.139, 2.915, 12.656], [-6.987, 4.696, 14.34], [-10.319, 4.702, 14.345], [-6.984, 1.15, 14.384], [-10.318, 1.148, 14.392], [-0.512, 1.156, 14.486], [-3.752, 1.159, 14.486], [-0.525, 4.669, 14.509], [-3.743, 4.666, 14.513], [-8.652, 2.934, 16.011], [-2.132, 6.467, 16.107], [-5.383, 2.92, 16.093], [-11.922, 2.924, 16.092], [-8.647, 6.465, 16.086], [-11.895, 6.468, 16.148], [-5.407, 6.465, 16.141], [-2.128, 2.891, 16.232], [-3.77, 1.143, 17.956], [-0.492, 1.145, 17.96], [-10.267, 1.15, 17.885], [-7.029, 1.148, 17.888], [-3.769, 4.687, 17.963], [-0.494, 4.69, 17.959], [-10.267, 4.696, 17.88], [-7.029, 4.694, 17.88], [-5.404, 2.914, 19.61], [-2.13, 2.914, 19.643], [-11.894, 2.919, 19.6], [-8.646, 2.92, 19.587], [-5.4, 6.464, 19.613], [-2.13, 6.462, 19.628], [-11.897, 6.466, 19.619], [-8.644, 6.469, 19.591], [-3.763, 1.141, 21.382], [-0.498, 1.149, 21.388], [-10.271, 1.156, 21.329], [-7.016, 1.147, 21.35], [-3.762, 4.682, 21.39], [-0.498, 4.687, 21.37], [-10.27, 4.696, 21.342], [-7.015, 4.69, 21.349], [-5.389, 2.926, 23.086], [-2.128, 2.92, 23.105], [-11.909, 2.942, 23.056], [-8.636, 2.946, 23.056], [-5.382, 6.43, 23.076], [-2.126, 6.444, 23.083], [-11.916, 6.46, 23.074], [-8.636, 6.453, 23.052], [-3.738, 1.11, 24.816], [-0.512, 1.135, 24.856], [-10.291, 1.172, 24.719], [-7.006, 1.145, 24.78], [-3.755, 4.673, 24.863], [-0.504, 4.691, 24.79], [-10.267, 4.722, 24.798], [-7.002, 4.688, 24.821]]}}, {"contact_face": "(111)", "contact_strains_percent": [3.9, -2.2], "area_angstrom2": 61.6, "formula": "Cd22Ir16Se26Y22", "electron_barrier_eV": -0.58, "hole_barrier_eV": 1.99, "interface_energy_J_per_m2": -0.7, "k_mesh": [4, 4, 1], "largest_force_eV_per_angstrom": 0.093, "relaxation_settled": true, "thickest_mixed_layer_angstrom": 3.2, "contact_atoms": 38, "contact_atoms_over_3.6_angstrom_from_the_semiconductors": 18, "structure_from_the_learned_potential": {"lattice_angstrom": [[4.346, 7.089, 0.0], [-4.346, 7.089, 0.0], [-0.8, -3.031, 36.034]], "species": ["Ir", "Ir", "Ir", "Y", "Y", "Y", "Ir", "Ir", "Ir", "Cd", "Y", "Y", "Se", "Se", "Y", "Se", "Se", "Y", "Se", "Se", "Cd", "Cd", "Cd", "Se", "Cd", "Se", "Cd", "Se", "Cd", "Se", "Cd", "Se", "Cd", "Se", "Cd", "Se", "Cd", "Se", "Cd", "Se", "Cd", "Se", "Cd", "Se", "Cd", "Se", "Cd", "Se", "Cd", "Se", "Cd", "Se", "Cd", "Se", "Cd", "Cd", "Se", "Se", "Se", "Se", "Y", "Y", "Y", "Cd", "Ir", "Y", "Y", "Y", "Ir", "Ir", "Ir", "Y", "Y", "Y", "Ir", "Ir", "Ir", "Y", "Y", "Y", "Ir", "Ir", "Ir", "Y", "Y", "Y"], "cartesian_positions_angstrom": [[2.232, 7.172, -16.062], [-2.089, 4.787, -16.041], [-2.113, 9.561, -15.994], [-0.603, 7.196, -15.2], [-0.632, 2.481, -15.124], [-0.656, 11.836, -15.026], [-3.337, 7.136, -14.38], [0.978, 9.272, -14.097], [0.972, 5.164, -14.079], [2.908, 7.229, -13.301], [-2.181, 4.844, -13.124], [-2.362, 9.383, -12.975], [0.239, 4.172, -11.84], [0.152, 10.228, -11.873], [0.399, 7.061, -11.764], [-2.304, 7.08, -10.952], [2.776, 7.538, -10.481], [-0.09, 12.298, -10.024], [2.231, 4.291, -8.267], [-2.291, 4.343, -8.31], [-2.125, 7.025, -8.156], [2.143, 6.968, -7.926], [-0.053, 3.557, -6.902], [0.043, 0.884, -6.917], [0.004, 10.62, -6.82], [-0.028, 7.951, -6.914], [0.0, 14.177, -4.391], [0.0, 11.513, -4.391], [0.0, 7.088, -4.391], [0.0, 4.424, -4.391], [-2.173, 10.633, -3.136], [-2.173, 7.968, -3.136], [2.173, 10.633, -3.136], [2.173, 7.968, -3.136], [-2.173, 7.088, -0.627], [-2.173, 4.424, -0.627], [2.173, 7.088, -0.627], [2.173, 4.424, -0.627], [0.0, 10.633, 0.627], [0.0, 7.968, 0.627], [0.0, 3.544, 0.627], [0.0, 0.879, 0.627], [0.0, 7.088, 3.136], [0.0, 4.424, 3.136], [0.0, 14.177, 3.136], [0.0, 11.513, 3.136], [2.173, 10.633, 4.391], [2.173, 7.968, 4.391], [-2.173, 10.633, 4.391], [-2.173, 7.968, 4.391], [2.27, 7.07, 6.895], [1.968, 4.39, 6.965], [-2.253, 7.224, 6.871], [-2.282, 4.514, 6.821], [-0.098, 10.408, 7.683], [-0.295, 3.496, 8.164], [0.035, 7.826, 8.277], [0.056, 0.849, 8.422], [-0.01, 11.584, 10.168], [-1.0, 4.146, 10.773], [-2.77, 6.771, 10.793], [0.811, 8.91, 10.883], [1.781, 3.792, 10.979], [2.705, 6.631, 12.029], [-1.584, 8.726, 12.301], [-0.193, 6.298, 13.082], [-0.147, 1.971, 13.085], [0.053, 11.207, 13.165], [1.284, 8.779, 13.938], [-3.084, 6.562, 13.933], [1.488, 4.132, 13.968], [-1.583, 4.14, 15.132], [-1.534, 8.839, 15.101], [2.811, 6.512, 15.083], [-0.121, 1.784, 15.975], [-0.086, 6.473, 15.981], [-0.078, 11.248, 16.021], [-2.969, 6.529, 17.027], [1.375, 4.13, 17.018], [1.373, 8.843, 17.011], [-1.503, 4.136, 17.941], [-1.516, 8.873, 18.06], [2.832, 6.5, 18.014], [-0.007, 1.775, 18.994], [-0.016, 6.518, 18.986], [-0.037, 11.218, 18.941]]}, "structure_relaxed_in_r2scan": {"lattice_angstrom": [[4.346, 7.089, 0.0], [-4.346, 7.089, 0.0], [-0.803, -3.021, 36.063]], "species": ["Ir", "Ir", "Ir", "Y", "Y", "Y", "Ir", "Ir", "Ir", "Cd", "Y", "Y", "Se", "Se", "Y", "Se", "Se", "Y", "Se", "Se", "Cd", "Cd", "Cd", "Se", "Cd", "Se", "Cd", "Se", "Cd", "Se", "Cd", "Se", "Cd", "Se", "Cd", "Se", "Cd", "Se", "Cd", "Se", "Cd", "Se", "Cd", "Se", "Cd", "Se", "Cd", "Se", "Cd", "Se", "Cd", "Se", "Cd", "Se", "Cd", "Cd", "Se", "Se", "Se", "Se", "Y", "Y", "Y", "Cd", "Ir", "Y", "Y", "Y", "Ir", "Ir", "Ir", "Y", "Y", "Y", "Ir", "Ir", "Ir", "Y", "Y", "Y", "Ir", "Ir", "Ir", "Y", "Y", "Y"], "cartesian_positions_angstrom": [[2.237, 7.164, -16.113], [-2.098, 4.778, -16.066], [-2.116, 9.559, -16.017], [-0.608, 7.193, -15.201], [-0.658, 2.454, -15.143], [-0.675, 11.862, -15.052], [-3.33, 7.142, -14.384], [0.968, 9.254, -14.111], [0.996, 5.207, -14.094], [2.922, 7.235, -13.316], [-2.186, 4.848, -13.158], [-2.347, 9.38, -13.003], [0.247, 4.175, -11.873], [0.174, 10.228, -11.865], [0.403, 7.057, -11.764], [-2.312, 7.106, -10.929], [2.756, 7.571, -10.434], [-0.106, 12.326, -10.073], [2.232, 4.304, -8.243], [-2.298, 4.332, -8.309], [-2.123, 7.029, -8.202], [2.154, 6.985, -7.917], [-0.064, 3.56, -6.935], [0.064, 0.893, -6.891], [0.004, 10.614, -6.837], [-0.034, 7.942, -6.896], [0.0, 14.177, -4.391], [0.0, 11.513, -4.391], [0.0, 7.088, -4.391], [0.0, 4.424, -4.391], [-2.173, 10.633, -3.136], [-2.173, 7.968, -3.136], [2.173, 10.633, -3.136], [2.173, 7.968, -3.136], [-2.173, 7.088, -0.627], [-2.173, 4.424, -0.627], [2.173, 7.088, -0.627], [2.173, 4.424, -0.627], [0.0, 10.633, 0.627], [0.0, 7.968, 0.627], [0.0, 3.544, 0.627], [0.0, 0.879, 0.627], [0.0, 7.088, 3.136], [0.0, 4.424, 3.136], [0.0, 14.177, 3.136], [0.0, 11.513, 3.136], [2.173, 10.633, 4.391], [2.173, 7.968, 4.391], [-2.173, 10.633, 4.391], [-2.173, 7.968, 4.391], [2.296, 7.078, 6.946], [1.965, 4.406, 6.926], [-2.22, 7.206, 6.899], [-2.268, 4.504, 6.805], [-0.109, 10.43, 7.685], [-0.271, 3.497, 8.181], [0.054, 7.849, 8.256], [0.089, 0.846, 8.417], [-0.007, 11.558, 10.147], [-0.986, 4.115, 10.738], [-2.82, 6.776, 10.827], [0.821, 8.903, 10.876], [1.778, 3.832, 11.02], [2.702, 6.647, 12.027], [-1.566, 8.731, 12.286], [-0.198, 6.326, 13.078], [-0.148, 1.979, 13.085], [0.04, 11.204, 13.176], [1.3, 8.782, 13.963], [-3.084, 6.56, 13.944], [1.426, 4.133, 13.999], [-1.575, 4.146, 15.129], [-1.544, 8.838, 15.102], [2.807, 6.519, 15.089], [-0.11, 1.793, 16.004], [-0.095, 6.478, 16.006], [-0.089, 11.242, 16.015], [-2.991, 6.521, 17.035], [1.372, 4.141, 17.025], [1.353, 8.853, 17.014], [-1.508, 4.142, 17.953], [-1.534, 8.868, 18.056], [2.815, 6.512, 18.017], [-0.04, 1.784, 19.01], [-0.045, 6.523, 19.001], [-0.046, 11.222, 18.951]]}}], "notes_on_the_results": {"notes": ["in cells 1 and 2 the two interfaces together are rich in the semiconductor's anions, as the search could choose among a face's endings and add atoms; a real contact with fewer to draw on could have another barrier", "the chemical potentials given are in the middle of the range that the two crystals allow; the search could add or remove atoms at those, as if from a reservoir, and the interface energy includes what that gained; had the two crystals been their only source, with pure elements left over, the same cells would give about 0.3 J/m², or less if those elements reacted in turn", "at electron barriers under 0.16 eV the Fermi level is inside r²SCAN's own conduction band, whose electrons may hold the barrier up", "in all of its cells the two crystals have mixed, so the interface isn't abrupt: the barrier there is that of the mixed layer found, and not of the contact's own crystal and face, and the interface energy includes the heat of that reaction, as far as this thin cell and short search let it go", "the calculated gap is 0.2 to 0.4 eV narrower than the measured one"]}, "run_times": ["structure search with the learned potential PET-MAD, 2 runs (86 to 154 atoms): 378 to 747 s each on 16 vCPUs (AMD EPYC).", "r²SCAN relaxation in our DFT code, 2 runs (86 to 154 atoms): 112 to 682 s each on 16 vCPUs (AMD EPYC, Intel Xeon).", "r²SCAN single point in our DFT code (154 atoms): 360 s on 60 vCPUs (AMD EPYC).", "r²SCAN single point in our DFT code (86 atoms): 148 s on 16 vCPUs (AMD EPYC)."]}